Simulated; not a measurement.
{"formula": "MgIn6Sn2", "space_group": "P-3m1", "property": "relaxed structure and formation energy", "method": {"name": "r²SCAN", "program": "dft", "known_error": "On alloys and other crystals with few anions or none in our tests, it missed measured formation enthalpies by 0.05 eV per atom and volumes by 1.5% on average. Its competing phases and elements may have used any of our builds. Put on one zero, their energies agreed within 0.13 meV per atom in nine of ten, but about one magnetic run in fifty ended in another state."}, "notes": ["The hull is built from a list of measured and predicted phases of these elements, in the same method. Most of those were relaxed by a learned potential and then loosely by DFT, which in a few left the potential's cell as it was.", "The states at the Fermi level are averaged over about 0.1 eV.", "A label such as In1 counts that element's sites, in the structure's order.", "The formation energy is relative to hcp Mg, tetragonal In and grey Sn.", "Our list of phases has no other structure of this formula, so none was compared.", "r²SCAN puts grey tin, the reference for Sn, about 0.1 eV per atom too far below white tin, the metal (against the real difference in Mehl et al., arXiv:2010.07168). So a metal's formation energy can be about 0.1 eV too high for each Sn atom, as our fit to measured intermetallics also finds, with a wide scatter. That changes its energy above the hull only where elemental Sn is a competing phase."], "caution": "Some of these results are doubtful; see the notes after them.", "values": {"formation_energy_eV_per_atom": 0.036, "energy_above_hull_meV_per_atom": 92, "cohesive_energy_eV_per_atom": 2.48, "band_gap_eV": 0.0, "states_at_fermi_level_per_eV_per_atom": 0.33, "unenhanced_sommerfeld_coefficient_mJ_per_K2_per_mol_of_atoms": 0.78, "density_g_per_cm3": 6.63, "volume_Å3_per_atom": 26.44, "magnetic_order": "none", "formation_energy_with_spin_orbit_eV_per_atom": 0.036, "band_gap_with_spin_orbit_eV": 0.0, "states_at_fermi_level_with_spin_orbit_per_eV_per_atom": 0.33, "dimensions_of_bonding": 3, "is_polar": false, "nearest_neighbours_Å": {"In–Sn": 3.04, "Mg–In": 3.23}, "neighbours": {"Mg": "8 In (2 at 3.23 and 6 at 3.36 Å) and 6 Sn at 3.50 Å", "In1": "1 Mg at 3.23 Å, 10 In at 3.29 to 3.58 Å and 3 Sn at 3.43 Å", "In2": "4 Sn (1 at 3.07 and 3 at 3.08 Å), 3 Mg at 3.36 Å and 4 In (3 at 3.58 and 1 at 3.64 Å)", "In3": "1 Sn at 3.04 Å and 10 In at 3.08 to 3.64 Å", "Sn": "8 In at 3.04 to 3.43 Å and 3 Mg at 3.50 Å"}, "lowest_mixture_of_other_formulas": [{"formula": "In", "space_group": "Cmce", "share_of_atoms": 0.667, "formation_energy_eV_per_atom": -0.019, "lies_below_the_elements_reference": true, "structure_is_by_analogy": true}, {"formula": "Mg2Sn", "space_group": "Fm-3m", "share_of_atoms": 0.167, "formation_energy_eV_per_atom": -0.26, "structure_is_from": "the Materials Project"}, {"formula": "Sn", "share_of_atoms": 0.167}], "energy_above_that_mixture_meV_per_atom": 92}, "structure": {"cell": {"a": 5.309, "c": 9.747}, "sites": [["Mg", "1a", 0, 0, 0], ["In", "2c", 0, 0, 0.3312], ["In", "2d", "1/3", "2/3", 0.1409], ["In", "2d", "1/3", "2/3", 0.5144], ["Sn", "2d", "1/3", "2/3", 0.8261]], "relaxed_in": "r²SCAN", "before_relaxation": {"source": "a calculated one from the Alexandria database", "space_group": "P-3m1", "cell": {"a": 5.36, "c": 9.676}, "sites": [["Mg", "1a", 0, 0, 0], ["In", "2c", 0, 0, 0.3299], ["In", "2d", "1/3", "2/3", 0.1366], ["In", "2d", "1/3", "2/3", 0.4811], ["Sn", "2d", "1/3", "2/3", 0.8123]]}}, "notes_on_the_results": {"notes": ["DFT reaches this structure both by itself and after a learned potential has taken the relaxation's first steps. No distortion of lower symmetry was looked for, except any that an order of spins or orbitals brings, so the crystal may be unstable against one.", "The values with spin–orbit coupling rest on a further run, with no atom moved. All the others leave it out. The coupling's change in the states at the Fermi level is only rough, above all near a band's edge, since its tetrahedra aren't corrected for the bands' curvature.", "In a separate calculation of its elastic constants at 0 K, a strain lowered the structure's energy, so it came out mechanically unstable. These values are for it undistorted.", "No moments survive from a start with parallel spins."]}, "run_times": {"relaxation_and_ground_state": ["The learned potential PET-MAD, first guess at the structure, which DFT may not use (9 atoms): 18 s on 4 vCPUs (AMD EPYC).", "r²SCAN single point, 4 runs (9 atoms): from 8 s (196 k-points, light settings) to 14 s (196 k-points, spin-polarised, light settings) on 4 vCPUs (AMD EPYC), summing to 45 s.", "r²SCAN relaxation, 5 runs (9 atoms): from 5 s (196 k-points, 2 steps) to 15 s (450 k-points, 6 steps) on 16 vCPUs (AMD EPYC), summing to 54 s.", "r²SCAN relaxation, 2 runs (9 atoms, 75 k-points): 10 s (4 steps) and 22 s (10 steps) on 4 vCPUs (AMD EPYC).", "r²SCAN single point with band energies (9 atoms, 243 k-points, bands at 131 k-points): 11 s on 16 vCPUs (AMD EPYC).", "r²SCAN single point with density of states (9 atoms, 108 k-points, 864-point k-mesh for the density of states): 8 s on 16 vCPUs (AMD EPYC).", "r²SCAN+SOC single point with density of states (9 atoms, 108 k-points, 864-point k-mesh for the density of states): 20 s on 16 vCPUs (AMD EPYC).", "Together these used 31 vCPU-minutes."]}}